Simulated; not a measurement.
{"material": "TiAl(101) on Si-ended RuSi(111) (caesium chloride structure)", "family": "metal films on ceramics with which they would react", "design": {"metal": "TiAl(101)", "substrate": "RuSi(111):Si"}, "interface": "TiAl(101) on Si-ended RuSi(111) (caesium chloride structure)", "metal_structure": "L1₀", "model": "A clean film on a clean face, at 0 K. It is strained to a common cell with at least six of its atoms to a layer, and never to a smaller one or a multiple of that, even where the two lattices match, so it usually meets the face at many different sites. The work of adhesion is the work to part them, or twice the metal's surface energy if that is less. The contact angle follows from it by the Young–Dupré equation.", "method": "r²SCAN+rVV10 with PAW at 450 eV, in the DFT code. The learned potential PET-MAD searched for the face's reconstruction and the film's placing, and DFT relaxed the lowest that it found, with the ceramic's lower half held and the film's outer layers rigid. There is no dipole correction. Each material's crystal and surface energy, and an insulator's band edges, were calculated once beforehand, and aren't among this design's timed runs.", "check_against_measurements": {"summary": "This method failed its check. On 45 pairs that would react, changes in the work of adhesion were 1.3 J/m² from those of liquid drops, mostly read at second hand, where 0.45 was allowed and predicting none gives 0.94. Under half of the large changes had the right sign. The drops' works were divided by 0.78, for temperature. A real drop lies on the products of its reaction, while this film lies on the unreacted crystal. The angle was not scored, and the height and any barrier are unchecked.", "properties": {}}, "known_limit": "The work to part is the strained film's, while the metal's surface energy is the unstrained one. The contact angle, the cap on the work of adhesion and any interface energy therefore mix the two, and may be biased where the strain changes the film's area by over 5%, as it does in this cell. The size of that bias wasn't calculated.", "warnings": ["This face's ending names its highest atoms, or an ionic crystal's highest cation, which needn't make up its whole outer plane.", "The film is perfectly ordered, and none of its elements is let gather at a face. Its contact angle is only formal."], "work_of_adhesion_J_per_m2": 3.13, "work_to_part_J_per_m2": 3.13, "work_to_part_before_sides_relax_J_per_m2": 3.66, "work_to_part_by_PET_MAD_J_per_m2": 2.75, "given_back_as_sides_relax_J_per_m2": {"film": 0.27, "ceramic": 0.26}, "contact_angle_degrees": 58, "metal_surface_energy_J_per_m2": 2.05, "ceramic_surface_energy_mean_of_both_faces_J_per_m2": 2.55, "first_layer_above_highest_ceramic_atom_angstrom": 1.94, "first_layer_to_nearest_ceramic_atom": {"Al–Ru": {"least_angstrom": 2.8, "mean_angstrom": 3.02, "film_atoms": 8, "film_atoms_near_the_least": 6, "near_means_within_angstrom": 0.35}, "Al–Si": {"least_angstrom": 2.39, "mean_angstrom": 2.56, "film_atoms": 8, "film_atoms_near_the_least": 6, "near_means_within_angstrom": 0.35}, "Ti–Ru": {"least_angstrom": 2.85, "mean_angstrom": 3.12, "film_atoms": 8, "film_atoms_near_the_least": 4, "near_means_within_angstrom": 0.35}, "Ti–Si": {"least_angstrom": 2.39, "mean_angstrom": 2.5, "film_atoms": 8, "film_atoms_near_the_least": 8, "near_means_within_angstrom": 0.35}}, "in_the_top_angstrom_of_a_cell_of_the_bare_face": "1 Si and 1 Ru", "area_angstrom2": 102.5, "film_principal_strains": [-0.0306, -0.0448], "angle_as_laid_between_film_shortest_in_plane_bond_and_face_shortest_repeat_degrees": 19.1, "k_mesh": [3, 3, 1], "crystals": ["RuSi is indexed in Pm-3m, with a = 2.908 Å, as DFT relaxed it. It started from the Materials Project's entry mp-381, which PET-MAD relaxed first.", "TiAl is indexed in P4/mmm, with a = 2.806 Å, c = 4.057 Å, as DFT relaxed it. It started from the Materials Project's entry mp-1953, which PET-MAD relaxed first."], "structure_relaxed_by_PET_MAD": {"cell_angstrom": [[-10.282, 3.562, 0.0], [-8.225, -7.123, 0.0], [0.0, 0.0, 27.282]], "elements": ["Ru", "Ru", "Ru", "Ru", "Ru", "Ru", "Ru", "Si", "Si", "Si", "Si", "Si", "Si", "Si", "Ru", "Ru", "Ru", "Ru", "Ru", "Ru", "Ru", "Si", "Si", "Si", "Si", "Si", "Si", "Si", "Ru", "Ru", "Ru", "Ru", "Ru", "Ru", "Ru", "Si", "Si", "Si", "Si", "Si", "Si", "Si", "Ru", "Ru", "Ru", "Ru", "Ru", "Ru", "Ru", "Si", "Si", "Si", "Si", "Si", "Si", "Si", "Ru", "Ru", "Ru", "Ru", "Ru", "Ru", "Ru", "Si", "Si", "Si", "Si", "Si", "Si", "Si", "Ti", "Ti", "Ti", "Ti", "Ti", "Ti", "Ti", "Ti", "Al", "Al", "Al", "Al", "Al", "Al", "Al", "Al", "Ti", "Ti", "Ti", "Ti", "Ti", "Ti", "Ti", "Ti", "Al", "Al", "Al", "Al", "Al", "Al", "Al", "Al", "Ti", "Ti", "Ti", "Ti", "Ti", "Ti", "Ti", "Ti", "Al", "Al", "Al", "Al", "Al", "Al", "Al", "Al", "Ti", "Ti", "Ti", "Ti", "Ti", "Ti", "Ti", "Ti", "Al", "Al", "Al", "Al", "Al", "Al", "Al", "Al"], "positions_angstrom": [[-10.282, -1.187, 5.5], [-8.226, 2.374, 5.5], [-6.169, -1.187, 5.5], [-12.338, -4.749, 5.5], [-2.056, -1.187, 5.5], [-8.226, -4.749, 5.5], [-14.395, -1.187, 5.5], [-14.395, -3.562, 6.13], [-12.338, -0.0, 6.13], [-10.282, -3.562, 6.13], [-8.226, -0.0, 6.13], [-6.169, -3.562, 6.13], [-4.113, -0.0, 6.13], [-0.0, -0.0, 6.13], [-12.338, -2.374, 7.111], [-10.282, 1.187, 7.111], [-8.225, -2.374, 7.111], [-6.169, 1.187, 7.111], [-4.113, -2.374, 7.111], [-10.282, -5.936, 7.111], [-16.451, -2.374, 7.111], [-10.282, -1.187, 7.823], [-8.225, 2.374, 7.823], [-6.169, -1.187, 7.823], [-12.338, -4.749, 7.823], [-2.056, -1.187, 7.823], [-8.225, -4.749, 7.823], [-14.394, -1.187, 7.823], [-14.394, -3.562, 8.686], [-12.338, 0.0, 8.686], [-10.282, -3.562, 8.686], [-8.225, -0.0, 8.686], [-6.169, -3.562, 8.686], [-4.113, -0.0, 8.686], [0.0, 0.0, 8.686], [-12.331, -2.38, 9.434], [-10.276, 1.182, 9.491], [-8.219, -2.376, 9.494], [-6.179, 1.191, 9.502], [-4.121, -2.361, 9.51], [-10.301, -5.945, 9.506], [-16.445, -2.367, 9.502], [-10.227, -1.186, 10.285], [-8.239, 2.426, 10.353], [-6.16, -1.167, 10.385], [-12.365, -4.824, 10.345], [-2.075, -1.188, 10.372], [-8.233, -4.785, 10.346], [-14.422, -1.147, 10.363], [-14.412, -3.537, 11.216], [-12.333, -0.008, 11.227], [-10.241, -3.628, 11.218], [-8.231, -0.02, 11.241], [-6.16, -3.536, 11.251], [-4.152, -0.003, 11.284], [-8.243, -7.116, 11.243], [-12.25, -2.417, 11.806], [-10.272, 1.126, 11.996], [-8.208, -2.423, 12.022], [-6.269, 1.279, 12.099], [-4.125, -2.371, 12.121], [-10.344, -5.943, 12.096], [-16.444, -2.302, 12.11], [-10.308, -1.222, 12.675], [-8.378, 2.489, 12.726], [-6.245, -1.101, 12.775], [-12.451, -4.614, 12.773], [-2.01, -1.336, 12.738], [-8.298, -4.842, 12.717], [-14.127, -1.309, 12.741], [-10.842, 2.097, 14.797], [-13.443, 2.983, 14.798], [-15.062, -1.449, 14.949], [-16.058, 3.888, 14.812], [-17.642, -0.517, 14.83], [-18.595, 4.731, 14.803], [-20.268, 0.25, 14.166], [-22.756, 1.204, 14.63], [-20.708, 3.012, 14.984], [-12.992, 0.343, 14.634], [-24.798, -0.574, 14.596], [-15.511, 1.234, 14.762], [-17.075, -3.161, 14.698], [-18.174, 2.065, 14.669], [-19.677, -2.342, 14.776], [-22.172, -1.476, 15.06], [-22.246, 2.701, 17.132], [-14.494, 0.054, 17.141], [-26.318, -0.834, 17.07], [-17.057, 0.918, 17.112], [-18.603, -3.517, 17.09], [-19.633, 1.766, 17.069], [-21.186, -2.685, 17.185], [-23.787, -1.75, 17.152], [-20.148, 4.476, 17.16], [-12.427, 1.798, 17.116], [-24.25, 0.912, 17.13], [-15.02, 2.71, 17.125], [-16.573, -1.732, 17.165], [-17.604, 3.58, 17.134], [-19.166, -0.858, 17.082], [-21.695, 0.044, 17.104], [-21.7, 4.187, 19.474], [-13.989, 1.515, 19.474], [-25.813, 0.625, 19.474], [-16.559, 2.406, 19.474], [-18.101, -2.046, 19.474], [-19.13, 3.296, 19.474], [-20.672, -1.156, 19.474], [-23.242, -0.266, 19.474], [-19.644, 5.967, 19.474], [-11.932, 3.296, 19.474], [-23.756, 2.406, 19.474], [-14.503, 4.187, 19.474], [-16.045, -0.266, 19.474], [-17.073, 5.077, 19.474], [-18.615, 0.625, 19.474], [-21.186, 1.515, 19.474], [-10.919, 2.066, 21.782], [-13.49, 2.956, 21.782], [-15.032, -1.496, 21.782], [-16.06, 3.847, 21.782], [-17.602, -0.606, 21.782], [-18.63, 4.737, 21.782], [-20.173, 0.285, 21.782], [-22.743, 1.175, 21.782], [-20.687, 2.956, 21.782], [-12.975, 0.285, 21.782], [-24.799, -0.606, 21.782], [-15.546, 1.175, 21.782], [-17.088, -3.277, 21.782], [-18.116, 2.066, 21.782], [-19.658, -2.386, 21.782], [-22.229, -1.496, 21.782]]}, "structure_relaxed_by_DFT": {"cell_angstrom": [[-10.282, 3.562, 0.0], [-8.225, -7.123, 0.0], [0.0, 0.0, 27.282]], "elements": ["Ru", "Ru", "Ru", "Ru", "Ru", "Ru", "Ru", "Si", "Si", "Si", "Si", "Si", "Si", "Si", "Ru", "Ru", "Ru", "Ru", "Ru", "Ru", "Ru", "Si", "Si", "Si", "Si", "Si", "Si", "Si", "Ru", "Ru", "Ru", "Ru", "Ru", "Ru", "Ru", "Si", "Si", "Si", "Si", "Si", "Si", "Si", "Ru", "Ru", "Ru", "Ru", "Ru", "Ru", "Ru", "Si", "Si", "Si", "Si", "Si", "Si", "Si", "Ru", "Ru", "Ru", "Ru", "Ru", "Ru", "Ru", "Si", "Si", "Si", "Si", "Si", "Si", "Si", "Ti", "Ti", "Ti", "Ti", "Ti", "Ti", "Ti", "Ti", "Al", "Al", "Al", "Al", "Al", "Al", "Al", "Al", "Ti", "Ti", "Ti", "Ti", "Ti", "Ti", "Ti", "Ti", "Al", "Al", "Al", "Al", "Al", "Al", "Al", "Al", "Ti", "Ti", "Ti", "Ti", "Ti", "Ti", "Ti", "Ti", "Al", "Al", "Al", "Al", "Al", "Al", "Al", "Al", "Ti", "Ti", "Ti", "Ti", "Ti", "Ti", "Ti", "Ti", "Al", "Al", "Al", "Al", "Al", "Al", "Al", "Al"], "positions_angstrom": [[-10.282, -1.187, 5.5], [-8.226, 2.374, 5.5], [-6.169, -1.187, 5.5], [-12.338, -4.749, 5.5], [-2.056, -1.187, 5.5], [-8.226, -4.749, 5.5], [-14.395, -1.187, 5.5], [-14.395, -3.562, 6.13], [-12.338, -0.0, 6.13], [-10.282, -3.562, 6.13], [-8.226, -0.0, 6.13], [-6.169, -3.562, 6.13], [-4.113, -0.0, 6.13], [-0.0, -0.0, 6.13], [-12.338, -2.374, 7.111], [-10.282, 1.187, 7.111], [-8.225, -2.374, 7.111], [-6.169, 1.187, 7.111], [-4.113, -2.374, 7.111], [-10.282, -5.936, 7.111], [-16.451, -2.374, 7.111], [-10.282, -1.187, 7.823], [-8.225, 2.374, 7.823], [-6.169, -1.187, 7.823], [-12.338, -4.749, 7.823], [-2.056, -1.187, 7.823], [-8.225, -4.749, 7.823], [-14.394, -1.187, 7.823], [-14.394, -3.562, 8.686], [-12.338, 0.0, 8.686], [-10.282, -3.562, 8.686], [-8.225, 0.0, 8.686], [-6.169, -3.562, 8.686], [-4.113, 0.0, 8.686], [0.0, 0.0, 8.686], [-12.337, -2.375, 9.416], [-10.278, 1.188, 9.478], [-8.212, -2.376, 9.482], [-6.18, 1.186, 9.494], [-4.119, -2.36, 9.497], [-10.302, -5.952, 9.497], [-16.438, -2.367, 9.496], [-10.218, -1.185, 10.278], [-8.223, 2.423, 10.35], [-6.147, -1.157, 10.407], [-12.377, -4.83, 10.351], [-2.087, -1.206, 10.38], [-8.222, -4.784, 10.336], [-14.416, -1.135, 10.371], [-14.415, -3.541, 11.19], [-12.344, 0.002, 11.22], [-10.246, -3.633, 11.185], [-8.222, -0.011, 11.209], [-6.16, -3.539, 11.225], [-4.142, -0.01, 11.293], [-8.246, -7.115, 11.233], [-12.248, -2.41, 11.774], [-10.256, 1.13, 11.953], [-8.208, -2.424, 11.998], [-6.254, 1.303, 12.128], [-4.144, -2.368, 12.177], [-10.332, -5.946, 12.057], [-16.421, -2.292, 12.097], [-10.326, -1.202, 12.652], [-8.406, 2.489, 12.731], [-6.286, -1.091, 12.784], [-12.414, -4.612, 12.77], [-1.998, -1.326, 12.742], [-8.278, -4.852, 12.714], [-14.123, -1.348, 12.747], [-10.836, 2.08, 14.766], [-13.462, 3.014, 14.767], [-15.052, -1.436, 14.952], [-16.057, 3.912, 14.77], [-17.639, -0.528, 14.828], [-18.614, 4.702, 14.792], [-20.339, 0.203, 13.959], [-22.754, 1.197, 14.643], [-20.719, 2.981, 14.952], [-13.018, 0.359, 14.64], [-24.808, -0.566, 14.551], [-15.521, 1.245, 14.757], [-17.056, -3.16, 14.688], [-18.194, 2.03, 14.651], [-19.681, -2.348, 14.738], [-22.171, -1.462, 15.064], [-22.243, 2.742, 17.109], [-14.498, 0.075, 17.143], [-26.305, -0.816, 17.042], [-17.063, 0.934, 17.094], [-18.606, -3.486, 17.052], [-19.624, 1.79, 17.041], [-21.187, -2.676, 17.181], [-23.77, -1.725, 17.139], [-20.145, 4.493, 17.13], [-12.434, 1.82, 17.079], [-24.249, 0.93, 17.111], [-15.023, 2.721, 17.085], [-16.576, -1.724, 17.144], [-17.595, 3.594, 17.103], [-19.163, -0.848, 17.058], [-21.696, 0.068, 17.089], [-21.698, 4.212, 19.443], [-13.987, 1.54, 19.443], [-25.811, 0.65, 19.443], [-16.558, 2.431, 19.443], [-18.1, -2.022, 19.443], [-19.128, 3.321, 19.443], [-20.67, -1.131, 19.443], [-23.241, -0.241, 19.443], [-19.642, 5.992, 19.443], [-11.931, 3.321, 19.443], [-23.755, 2.43, 19.443], [-14.501, 4.211, 19.443], [-16.043, -0.241, 19.443], [-17.072, 5.102, 19.443], [-18.614, 0.65, 19.443], [-21.184, 1.54, 19.443], [-10.918, 2.09, 21.75], [-13.488, 2.981, 21.75], [-15.03, -1.471, 21.75], [-16.058, 3.871, 21.75], [-17.601, -0.581, 21.75], [-18.629, 4.762, 21.75], [-20.171, 0.31, 21.75], [-22.742, 1.2, 21.75], [-20.685, 2.981, 21.75], [-12.974, 0.31, 21.75], [-24.798, -0.581, 21.75], [-15.544, 1.2, 21.75], [-17.087, -3.252, 21.75], [-18.115, 2.09, 21.75], [-19.657, -2.362, 21.75], [-22.227, -1.471, 21.75]]}, "notes_on_the_results": {"warnings": ["By PET-MAD's energies of known phases, these two would react, by 0.28 eV an atom. This is their contact before any new phase has grown."]}, "run_times": ["search of a film's placings with PET-MAD (134 atoms): 96 s on 16 vCPUs (AMD EPYC).", "r²SCAN+rVV10 relaxation of a slab, 5 runs (64 to 134 atoms): 104 to 1,937 s each on 16 vCPUs (Intel Xeon)."]}